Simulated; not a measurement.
{"formula": "IrBrF2", "space_group": "C2/m", "property": "relaxed structure and formation energy", "method": {"name": "r²SCAN+rVV10", "program": "our DFT code", "known_error": "On layered crystals in our tests, it missed measured formation enthalpies by 0.08 eV per atom and volumes by 1.9% on average; but in 131 F-rich crystals, r²SCAN+rVV10, mostly without a U, made every volume smaller than the measured one, by 6% on average. Its competing phases and elements may have used any of our builds. Put on one zero, their energies agreed within 0.13 meV per atom in nine of ten, but about one magnetic run in fifty ended in another state."}, "notes": ["A learned potential took the relaxation's first steps, and DFT finished it. No distortion of lower symmetry was looked for, except any that an order of spins or orbitals brings, so the crystal may be unstable against one.", "The values with spin–orbit coupling rest on a further run, with no atom moved. All the others leave it out. In our tests on six compounds, our DFT code and VASP differed by 0.01 eV per atom on average in the coupling's effect on the formation energy.", "The hull is built from a list of measured and predicted phases of these elements, in the same method. Most of those were relaxed by a learned potential and then loosely by DFT, which in a few left the potential's cell as it was.", "In our tests the cohesive energies of 22 transition metals missed by 0.4 eV per atom on average, and a compound carries its elements' errors in proportion.", "The formation energy is relative to fcc Ir, solid Br₂ and F₂ molecules.", "Our list of phases has no other structure of this formula, so none was compared.", "In our tests on compounds of Rh, Ir, Pd, Pt or Au with oxygen or a halogen, the gap in r²SCAN+rVV10 was typically 30 to 50% narrower than HSE06's, which may itself be too wide."], "structure": {"cell": {"a": 5.404, "b": 10.463, "c": 4.961, "beta": 99.02}, "sites": [["Ir", "4g", 0, 0.1712, 0], ["Br", "4i", 0.2249, 0, 0.2615], ["F", "8j", 0.2112, 0.315, 0.2147]], "relaxed_in": "r²SCAN+rVV10", "before_relaxation": {"source": "a calculated one, made by putting other elements into a structure from the Materials Project or the Crystallography Open Database and relaxing it with the learned potential PET-OMat", "space_group": "C2/m", "cell": {"a": 5.496, "b": 10.556, "c": 5.804, "beta": 99.78}, "sites": [["Ir", "4g", 0, 0.171, 0], ["Br", "4i", 0.2171, 0, 0.2331], ["F", "8j", 0.2142, 0.3152, 0.1855]]}}, "values": {"formation_energy_eV_per_atom": -1.102, "energy_above_hull_meV_per_atom": 57, "cohesive_energy_eV_per_atom": 3.81, "band_gap_eV": 1.47, "gap_is_direct": false, "least_direct_gap_eV": 1.52, "density_g_per_cm3": 7.43, "volume_Å3_per_atom": 17.32, "magnetic_order": "none", "formation_energy_with_spin_orbit_eV_per_atom": -1.118, "band_gap_with_spin_orbit_eV": 1.42, "least_direct_gap_with_spin_orbit_eV": 1.48, "dimensions_of_bonding": 2, "is_polar": false, "nearest_neighbours_Å": {"Ir–F": 2.03, "Ir–Br": 2.42}, "neighbours": {"Ir": "4 F (2 at 2.03 and 2 at 2.08 Å) and 2 Br at 2.42 Å [IrF₄Br₂ octahedron, angles 79 to 98°]", "Br": "2 Ir at 2.42 Å (95° apart)", "F": "2 Ir at 2.03 and 2.08 Å (101° apart)"}, "shortest_distances_of_other_pairs_Å": {"Ir–Ir": 3.17}, "lowest_mixture_of_other_formulas": [{"formula": "IrF3", "space_group": "R-3c", "share_of_atoms": 0.667, "formation_energy_eV_per_atom": -1.545, "structure_is_from": "the Materials Project"}, {"formula": "IrBr3", "space_group": "C2/m", "share_of_atoms": 0.333, "formation_energy_eV_per_atom": -0.386, "structure_is_from": "the Materials Project"}], "energy_above_that_mixture_meV_per_atom": 57}, "notes_on_the_results": {"notes": ["Through its 2 Br and 4 F, Ir shares edges with 3 Ir.", "The strongest bonds, judged by their lengths, form layers, and the shortest contact between those is F–F at 3.11 Å.", "No moments survive from a start with parallel spins.", "The band gap is indirect, from the zone-boundary point k = (0, 1, 0) to a point near k = (0.3, 1, 0.28). The least direct gap lies at a point near k = (0.3, 1, 0.28). Here k is in the reciprocal axes of the conventional cell."]}, "run_times": {"relaxation_and_ground_state": ["The learned potential PET-MAD, first guess at the structure, which DFT may not use (8 atoms): 14 s on 4 vCPUs (AMD EPYC).", "Our DFT code, r²SCAN+rVV10 single point, 2 runs (8 atoms): 8 s (45 k-points) and 14 s (80 k-points, spin-polarised) on 4 vCPUs (Intel Xeon).", "Our DFT code, r²SCAN+rVV10 relaxation, 2 runs (8 atoms): 5 s (288 k-points, 2 steps) and 6 s (80 k-points, 9 steps) on 16 vCPUs.", "Our DFT code, r²SCAN+rVV10 relaxation (8 atoms, 80 k-points, 2 steps): 11 s on 4 vCPUs (Intel Xeon).", "Our DFT code, r²SCAN+rVV10 single point with band energies (8 atoms, 80 k-points, bands at 130 k-points): 9 s on 16 vCPUs (Intel Xeon).", "Our DFT code, r²SCAN+rVV10 single point with band energies, 2 runs (8 atoms, 80 k-points): 11 s (bands at 22 k-points) and 11 s (bands at 25 k-points) on 4 vCPUs (Intel Xeon).", "Our DFT code, r²SCAN+rVV10+SOC single point with band energies (8 atoms, 45 k-points, bands at 13 k-points): 8 s on 16 vCPUs (Intel Xeon).", "Together these used 12 vCPU-minutes."]}}